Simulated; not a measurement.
{"formula": "TlHgCl3", "space_group": "Pnma", "property": "an insulator's band gap by Slater's half-occupation idea, a semilocal stand-in for GW", "method": {"name": "the DFT-1/2 method, starting from the crystal as relaxed in r²SCAN+rVV10", "program": "VASP 6.6.1; Quantum ESPRESSO 7.5 for the free atoms' tabulated potentials", "run_in": "PBEsol-1/2", "in_general": "Ferreira, Marques and Teles's method (2008) adds to PBEsol the change in an atom's potential on losing half an electron, cut off to give the widest gap. It is self-consistent, without spin–orbit coupling. Against Tran and Blaha's measured gaps (2017), ours average 0.3 eV too wide for 32 semiconductors (at worst 1.0), and too narrow for five wide-gap oxides (0.5), seven wide-gap halides (1.0), and copper(I) oxide and halides (0.9). Quantum ESPRESSO's atomic code gives that change in the potential, and VASP the levels. Our own scripts trim the change, add it to the PAW data, choose the shells and radii, and find the band edges.", "caveats": ["Its base functional and its rule for d shells were kept here partly because the alternatives overshot measured gaps further, and this crystal may have been among those compared."]}, "caution": "Some of these results are doubtful; see the notes after them.", "structure": {"cell": {"a": 8.911, "b": 4.275, "c": 14.072}, "sites": [["Tl", "4c", 0.0601, 0.25, 0.1704], ["Hg", "4c", 0.3268, 0.25, 0.95], ["Cl", "4c", 0.2201, 0.25, 0.7909], ["Cl", "4c", 0.3441, 0.25, 0.5134], ["Cl", "4c", 0.4594, 0.25, 0.1044]], "relaxed_in": "r²SCAN+rVV10", "starting_structure": "a calculated one from the Materials Project"}, "values": {"band_gap_in_PBEsol-1/2_in_eV": 3.46, "excess_of_the_least_direct_gap_over_the_band_gap_in_PBEsol-1/2_in_eV": 0.03}, "notes_on_the_results": {"notes": ["Band gap in PBEsol-1/2, by VASP, on the structure that r²SCAN+rVV10 gave: 3.46 eV, indirect, from a point near k = (0.36, 0, 0) to the zone-boundary point k = (0, 0, 0.5). The least direct gap is 3.50 eV, at a point near k = (0, 0, 0.44). Here k is in the reciprocal axes of the conventional cell.", "In plain PBEsol, the valence top's projection on the atoms' orbitals is 60% Cl p and 32% Tl s. Half an electron was taken from each of Cl 3p and Tl 6s.", "The radii were scanned on a coarser k-mesh, where plain PBEsol gives a gap of 2.37 eV. Each shell was scanned with the other kept shells corrected. With Cl 3p's potential cut off at 1.37, 1.60 and 1.87 Å, the gap is 3.29, 3.48 and 3.44 eV, against 2.59 without it, so 1.69 Å was taken, at the peak of a curve through those. With Tl 6s's potential cut off at 1.59, 1.86 and 2.17 Å, the gap is 3.44, 3.49 and 3.46 eV, against 2.78 without it, so 1.89 Å was taken, at the peak of a curve through those.", "With the correction, Hg 5d holds 24% of the top on that mesh, short of the quarter from which a shell is corrected. Correcting it too would give 3.81 eV there, in place of 3.49. That threshold is only a convention, and a like crystal may fall on its other side.", "With the correction, the projection is 61% Cl p, 26% Hg d and 11% Tl s at the valence top, and 45% Hg s and 33% Cl p at the conduction bottom.", "Band gap in r²SCAN+rVV10 itself, by our DFT code in the ground state: 2.76 eV, direct, at the zone-boundary point k = (0, 0, 0.5)."]}, "run_times": {"this_calculation": ["VASP, PBEsol-1/2 ground state and band-edge search, with the coarser runs that choose the correction (20 atoms, 16 k-points): 47 min on 16 vCPUs (Intel Xeon)."]}}